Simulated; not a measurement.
{"material": "amorphous SiO₂/largely crystalline HfO₂ with an oxide layer of 75% Zr and 25% B", "family": "dipole layers between amorphous silica and largely crystalline hafnia", "design": {"dopant": "B", "codopant": "Zr", "share": 75}, "added_cations_1e14_per_cm2": {"B": 1.81, "Zr": 5.44}, "method": "Learned potentials made this structure. NEP89 quenched the two films, and PET-MAD relaxed them, and then, with every mass set to 25 u, melted the middle of the stack at 5000 K, held it at 3200 K for 4.5 ps, cooled it to 1400 K in 9 ps and then to 100 K, and relaxed it. r²SCAN at 500 eV (PAW, Γ point, dipole correction) then relaxed it for up to 12 steps, towards 0.12 eV/Å. Atoms tagged 0 stayed where the potentials put them, and those tagged 2 moved as one body. The undoped stacks' and crystalline oxides' values were calculated beforehand in the DFT code, with the same PAW files. A threshold shift is the vacuum step of a blank, which is the same stack with a layer of HfO₂, less this stack's.", "check_against_measurements": "This method missed its check: for six elements, differences between mean shifts were 0.32 V off, where 0.25 was allowed and predicting no change gives 0.44. That supports a large change's direction, and not its size. The other quantities are unchecked. No measured shift was compared for B. No measured shift was compared for Zr.", "limits": "There is no silicon channel, gate metal or fixed charge, and the layer was put at the interface by hand. The potentials have no explicit long-range electrostatics. PET-MAD's energies favour large dipoles more than r²SCAN's do, so it probably exaggerates differences between layers. The slab's free faces can set its gap. The melt's height is fixed by an assumed volume for each oxide, which the added thickness mostly repeats.", "note": "This is one small glass. Its step scatters from glass to glass by 0.6 to 1.2 V, depending on the layer, so only the mean of many is a prediction. A state's shares are as the DFT code divides it among the atoms, and another division would give other shares.", "zero_of_the_shifts": "The blank only adds HfO₂ to HfO₂, which should shift nothing, yet its vacuum step lies 0.26 ± 0.05 V from that of the stack with no layer, for an unknown cause. So the zero of these shifts is unsure by about that much, and those from the blank were mostly more negative than the measured ones. This layer's mean shift is negative from the blank and positive from the stack with no layer, so the calculation doesn't show which way it moves a threshold.", "threshold_shift_of_all_cells_V": {"mean": -0.106, "standard_error": 0.074, "cells": 128, "mean_from_the_stack_with_no_layer": 0.158}, "r2SCAN": {"vacuum_step_hafnia_less_silica_eV": -1.179, "slab_gap_eV": 4.405, "highest_filled_state_shares": {"Si": 0.0, "O": 0.96, "Hf": 0.04, "B": 0.0, "Zr": 0.0}, "lowest_empty_state_shares": {"Si": 0.0, "O": 0.39, "Hf": 0.37, "B": 0.0, "Zr": 0.22}, "threshold_shift_V": -0.903, "largest_force_left_eV_per_angstrom": 0.118, "dopants": {"B": {"effective_coordination_number": 2.94, "oxygen_bond_angstrom": 1.373, "share_of_its_oxygens_on_Si": 0.5, "share_of_its_oxygens_on_Hf": 0.0}, "Zr": {"effective_coordination_number": 4.51, "oxygen_bond_angstrom": 2.014, "share_of_its_oxygens_on_Si": 0.38, "share_of_its_oxygens_on_Hf": 0.42}}, "Si_O_Si_bridges": 42, "oxygens_on_one_Si": 12, "O_O_bonds": 0}, "structure_from_the_learned_potentials": {"cell_angstrom": [10.5, 10.5, 29.0], "elements": "Si Si Si O O Si O Si O O O O O Si O Si O Si O O O Si O O Si O O O O O Si Si Si O Si Si O Si O O O O Si O Si O O O O O Si Si O O O Si Si O O O Si O O Si O O O O O O O O Hf O O O Hf O O O O O O O O O O O Hf Hf O O O O Hf O Hf Hf Hf Hf Hf O O O O Hf O Hf O Hf Hf O O O O Hf O O Hf O Hf Hf Hf O O Hf Hf O Hf Hf O O O O Hf O O O O O O O O O O O B O Zr O O O Zr Zr O Zr O Zr O B O O O O Zr O O", "tags": "10000010011110101010001000001111110011000001101000111111111011110110100012221221221222211111122111212121121212221121112221122111221221211122122111111111111111111111111", "positions_angstrom": [[4.4, 6.913, 11.963], [4.351, 6.326, 8.792], [2.448, 8.462, 7.943], [2.838, 4.144, 6.103], [7.627, 9.33, 5.245], [5.653, 1.527, 7.692], [5.257, 0.653, 8.939], [7.677, 0.293, 5.939], [6.146, 0.677, 6.373], [9.841, 3.458, 14.395], [8.709, 7.729, 12.723], [4.062, 6.423, 10.418], [7.881, 9.503, 17.787], [7.079, 5.138, 6.045], [9.584, 10.019, 11.539], [1.261, 4.443, 6.353], [1.68, 3.464, 10.663], [0.442, 7.311, 6.294], [4.607, 9.156, 10.427], [1.574, 8.473, 6.559], [0.241, 3.421, 5.551], [9.214, 2.897, 5.868], [7.392, 4.516, 12.002], [8.537, 1.519, 5.209], [8.112, 7.9, 5.875], [5.745, 7.101, 8.633], [7.882, 7.853, 7.496], [10.353, 6.924, 7.744], [9.759, 4.239, 10.054], [1.076, 1.541, 12.543], [0.41, 7.22, 9.269], [8.346, 0.479, 11.126], [8.447, 7.652, 14.371], [1.179, 5.957, 9.924], [7.291, 6.694, 8.485], [4.309, 4.074, 6.781], [7.693, 8.984, 14.9], [9.841, 8.486, 11.812], [3.362, 9.729, 8.291], [4.557, 2.524, 7.094], [8.149, 4.062, 5.484], [8.451, 0.153, 7.357], [8.473, 1.536, 8.226], [9.828, 7.611, 10.425], [4.039, 10.363, 9.56], [7.405, 5.312, 7.637], [1.415, 8.466, 9.191], [3.285, 7.091, 7.857], [7.002, 2.208, 8.295], [9.685, 7.836, 5.441], [5.675, 9.416, 11.622], [1.073, 0.764, 14.02], [7.753, 6.481, 9.962], [3.434, 2.559, 12.608], [5.513, 2.474, 11.31], [1.973, 8.368, 13.485], [4.339, 1.477, 11.74], [8.841, 1.172, 9.755], [2.025, 9.933, 13.934], [4.376, 4.826, 8.216], [1.865, 2.912, 12.204], [4.674, 5.554, 12.788], [1.401, 4.007, 13.339], [0.802, 4.398, 9.606], [0.984, 4.418, 7.972], [3.33, 0.918, 10.571], [4.993, 0.159, 12.488], [9.368, 2.627, 7.466], [0.768, 8.262, 12.433], [7.318, 6.586, 5.311], [1.026, 5.926, 5.715], [5.529, 4.662, 5.856], [1.35, 9.964, 19.532], [3.866, 6.396, 21.969], [6.353, 1.149, 23.728], [3.866, 9.895, 21.97], [6.658, 2.929, 19.662], [6.395, 6.396, 21.771], [1.148, 6.392, 21.792], [5.234, 4.677, 20.095], [6.352, 4.647, 23.725], [3.554, 1.142, 23.789], [5.461, 9.837, 18.267], [8.793, 8.143, 23.791], [1.108, 4.642, 23.748], [6.353, 8.152, 23.721], [9.122, 2.889, 21.977], [5.342, 4.701, 16.314], [6.862, 9.986, 19.714], [4.006, 8.148, 18.498], [5.253, 8.094, 20.141], [0.659, 5.469, 15.643], [7.894, 6.409, 17.808], [6.395, 9.902, 21.767], [2.405, 6.393, 23.372], [5.202, 1.099, 20.098], [1.423, 6.405, 19.64], [9.168, 4.736, 18.388], [10.24, 1.14, 22.271], [6.229, 2.797, 16.348], [7.646, 9.894, 23.356], [5.322, 6.418, 18.246], [1.15, 9.894, 21.791], [5.143, 2.883, 18.235], [0.127, 3.343, 17.787], [2.404, 2.891, 23.371], [7.859, 8.13, 19.912], [10.237, 4.64, 22.274], [0.005, 8.134, 20.159], [7.646, 6.393, 23.358], [2.404, 9.893, 23.372], [9.122, 9.891, 21.975], [2.506, 8.166, 19.901], [7.65, 3.444, 17.673], [6.397, 2.892, 21.769], [1.083, 2.86, 19.656], [5.131, 1.061, 16.434], [6.579, 3.094, 14.358], [7.645, 2.89, 23.357], [3.553, 8.143, 23.788], [4.984, 4.645, 22.252], [3.98, 4.748, 18.299], [6.665, 6.435, 19.747], [1.15, 2.887, 21.789], [3.868, 2.894, 21.973], [9.347, 8.164, 18.451], [4.184, 0.969, 18.3], [2.456, 1.482, 19.215], [4.983, 8.147, 22.25], [4.985, 1.145, 22.251], [0.115, 1.135, 20.162], [1.109, 8.144, 23.749], [8.792, 4.64, 23.789], [1.599, 1.772, 15.172], [10.238, 8.143, 22.274], [7.812, 4.691, 19.897], [7.716, 1.254, 19.63], [2.948, 9.834, 18.079], [1.109, 1.144, 23.748], [8.795, 1.139, 23.79], [10.025, 5.372, 12.912], [9.123, 6.392, 21.979], [3.552, 4.644, 23.786], [2.44, 4.513, 19.647], [10.428, 6.4, 18.23], [10.004, 0.476, 14.301], [0.04, 4.334, 13.552], [1.698, 7.385, 14.741], [6.591, 9.911, 16.334], [2.842, 6.486, 18.075], [9.863, 7.457, 15.171], [2.86, 3.663, 17.009], [8.843, 5.508, 11.271], [8.585, 1.859, 14.188], [7.493, 6.388, 14.708], [1.231, 3.548, 16.02], [10.399, 4.609, 20.103], [6.336, 6.421, 16.333], [5.38, 8.163, 16.314], [0.564, 6.742, 15.184], [5.722, 7.91, 12.213], [3.238, 7.81, 12.663], [7.601, 1.243, 15.82], [0.168, 9.556, 18.057], [5.756, 3.892, 12.71], [8.085, 1.522, 12.319], [7.074, 9.957, 11.024]]}, "structure_after_r2SCAN": {"cell_angstrom": [10.5, 10.5, 29.0], "elements": "Si Si Si O O Si O Si O O O O O Si O Si O Si O O O Si O O Si O O O O O Si Si Si O Si Si O Si O O O O Si O Si O O O O O Si Si O O O Si Si O O O Si O O Si O O O O O O O O Hf O O O Hf O O O O O O O O O O O Hf Hf O O O O Hf O Hf Hf Hf Hf Hf O O O O Hf O Hf O Hf Hf O O O O Hf O O Hf O Hf Hf Hf O O Hf Hf O Hf Hf O O O O Hf O O O O O O O O O O O B O Zr O O O Zr Zr O Zr O Zr O B O O O O Zr O O", "tags": "10000010011110101010001000001111110011000001101000111111111011110110100012221221221222211111122111212121121212221121112221122111221221211122122111111111111111111111111", "positions_angstrom": [[4.464, 6.798, 11.952], [4.351, 6.326, 8.792], [2.448, 8.462, 7.943], [2.838, 4.144, 6.103], [7.627, 9.33, 5.245], [5.653, 1.527, 7.692], [5.278, 0.637, 8.93], [7.677, 0.293, 5.939], [6.146, 0.677, 6.373], [9.909, 3.301, 14.33], [8.797, 7.607, 12.657], [4.074, 6.371, 10.412], [7.865, 9.328, 17.613], [7.079, 5.138, 6.045], [9.684, 9.908, 11.453], [1.261, 4.443, 6.353], [1.751, 3.378, 10.625], [0.442, 7.311, 6.294], [4.711, 9.078, 10.359], [1.574, 8.473, 6.559], [0.241, 3.421, 5.551], [9.214, 2.897, 5.868], [7.404, 4.439, 11.898], [8.537, 1.519, 5.209], [8.112, 7.9, 5.875], [5.745, 7.101, 8.633], [7.882, 7.853, 7.496], [10.353, 6.924, 7.744], [9.824, 4.204, 10.054], [1.173, 1.411, 12.476], [0.47, 7.152, 9.253], [8.428, 0.36, 11.079], [8.516, 7.527, 14.296], [1.275, 5.904, 9.9], [7.291, 6.694, 8.485], [4.309, 4.074, 6.781], [7.739, 8.864, 14.755], [9.934, 8.384, 11.776], [3.362, 9.729, 8.291], [4.557, 2.524, 7.094], [8.149, 4.062, 5.484], [8.451, 0.153, 7.357], [8.473, 1.536, 8.226], [9.894, 7.493, 10.41], [4.097, 10.3, 9.549], [7.405, 5.312, 7.637], [1.435, 8.431, 9.2], [3.285, 7.091, 7.857], [7.002, 2.208, 8.295], [9.685, 7.836, 5.441], [5.764, 9.289, 11.574], [1.166, 0.626, 13.949], [7.773, 6.48, 9.955], [3.51, 2.446, 12.594], [5.597, 2.304, 11.302], [2.054, 8.258, 13.463], [4.414, 1.332, 11.757], [8.875, 1.124, 9.732], [2.147, 9.824, 13.868], [4.376, 4.826, 8.216], [1.945, 2.792, 12.154], [4.718, 5.427, 12.756], [1.458, 3.872, 13.289], [0.862, 4.348, 9.605], [0.984, 4.418, 7.972], [3.382, 0.792, 10.61], [5.08, 0.005, 12.484], [9.368, 2.627, 7.466], [0.85, 8.136, 12.412], [7.318, 6.586, 5.311], [1.026, 5.926, 5.715], [5.529, 4.662, 5.856], [1.356, 9.842, 19.335], [3.894, 6.265, 21.783], [6.381, 1.019, 23.542], [3.894, 9.764, 21.785], [6.7, 2.796, 19.494], [6.424, 6.265, 21.586], [1.177, 6.261, 21.606], [5.268, 4.549, 19.918], [6.38, 4.516, 23.54], [3.582, 1.011, 23.603], [5.455, 9.71, 18.064], [8.821, 8.013, 23.606], [1.136, 4.512, 23.563], [6.381, 8.021, 23.536], [9.151, 2.758, 21.791], [5.37, 4.551, 16.124], [6.852, 9.83, 19.525], [4.012, 8.02, 18.314], [5.284, 7.978, 19.945], [0.706, 5.338, 15.508], [7.918, 6.273, 17.635], [6.423, 9.772, 21.582], [2.433, 6.262, 23.186], [5.203, 0.951, 19.915], [1.445, 6.279, 19.46], [9.2, 4.612, 18.217], [10.268, 1.01, 22.086], [6.271, 2.656, 16.206], [7.674, 9.763, 23.17], [5.347, 6.284, 18.067], [1.178, 9.763, 21.605], [5.19, 2.751, 18.079], [0.163, 3.223, 17.622], [2.433, 2.76, 23.186], [7.89, 7.99, 19.746], [10.266, 4.51, 22.088], [0.034, 8.012, 19.964], [7.674, 6.263, 23.173], [2.433, 9.762, 23.186], [9.15, 9.761, 21.789], [2.529, 8.038, 19.712], [7.695, 3.325, 17.503], [6.426, 2.761, 21.583], [1.115, 2.731, 19.486], [5.137, 0.94, 16.244], [6.698, 2.948, 14.247], [7.674, 2.759, 23.172], [3.581, 8.012, 23.602], [5.012, 4.514, 22.067], [4.018, 4.611, 18.163], [6.7, 6.31, 19.565], [1.178, 2.756, 21.604], [3.896, 2.763, 21.787], [9.369, 8.034, 18.262], [4.192, 0.853, 18.114], [2.472, 1.358, 19.036], [5.011, 8.016, 22.064], [5.014, 1.014, 22.066], [0.138, 1.01, 19.975], [1.137, 8.014, 23.563], [8.82, 4.509, 23.604], [1.682, 1.623, 15.108], [10.267, 8.012, 22.088], [7.842, 4.564, 19.729], [7.708, 1.1, 19.427], [2.954, 9.711, 17.907], [1.138, 1.014, 23.563], [8.824, 1.009, 23.605], [10.066, 5.221, 12.854], [9.151, 6.262, 21.794], [3.58, 4.514, 23.601], [2.472, 4.386, 19.484], [10.458, 6.274, 18.05], [10.106, 0.301, 14.217], [0.089, 4.192, 13.492], [1.766, 7.301, 14.734], [6.576, 9.769, 16.172], [2.866, 6.339, 17.91], [9.926, 7.353, 15.109], [2.922, 3.49, 16.884], [8.86, 5.468, 11.249], [8.679, 1.68, 14.148], [7.584, 6.244, 14.597], [1.293, 3.416, 15.897], [10.428, 4.484, 19.922], [6.34, 6.275, 16.164], [5.384, 8.013, 16.116], [0.624, 6.633, 15.118], [5.798, 7.779, 12.153], [3.33, 7.702, 12.673], [7.642, 1.08, 15.738], [0.175, 9.434, 17.862], [5.818, 3.767, 12.658], [8.17, 1.384, 12.284], [7.166, 9.825, 10.986]]}, "run_times": ["melt and quench of 2 cells with the learned potential PET-MAD, 64 runs (167 atoms): 2,121 to 6,222 s each on 4 vCPUs (AMD EPYC, Intel Xeon).", "r²SCAN relaxation, 128 runs (167 atoms): 126 to 1,137 s each on 16 vCPUs (AMD EPYC, Intel Xeon).", "HSE06 single point, 4 runs (167 atoms): 639 to 1,405 s each on 16 vCPUs (AMD EPYC, Intel Xeon)."]}